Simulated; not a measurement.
{"material": "amorphous Zr₉₅La₅ oxynitride with 20% N", "nominal_atomic_percent": {"La": 1.79, "N": 12.85, "O": 51.38, "Zr": 33.98}, "how_its_cells_were_made": "The learned potential PET-MAD-S 1.6 cooled 6 melts of about 99 atoms (starting temperature 4000 to 4400 K) at 88 to 290 K/ps, with its pressure corrected to DFT's, to 45% of their starting temperature, and then to 300 K in a few ps. VASP, in r²SCAN+rVV10 without spin, then relaxed each glass's atoms and volume at 0 K. Springs kept the hot anions from pairing. So fast a quench leaves more disorder than a real glass has, and the composition may really crystallise or unmix.", "cell": "Number 6 of 6. One cell's values scatter about the glass's.", "atoms_in_the_cell": {"La": 1, "N": 13, "O": 52, "Zr": 35}, "structure": {"method": "A learned potential's quench, last relaxed in r²SCAN+rVV10 by our DFT code.", "cubic_cell_side_angstrom": 10.965, "positions_angstrom": {"La": [[0.27, 5.78, 7.66]], "N": [[7.2, 6.07, 1.0], [10.06, 0.92, 4.52], [6.17, 8.67, 1.14], [9.35, 9.32, 1.73], [5.25, 8.78, 3.68], [0.09, 4.24, 3.15], [4.51, 5.23, 0.35], [1.03, 1.57, 10.64], [9.91, 3.8, 0.22], [10.45, 9.22, 4.3], [4.8, 6.18, 2.99], [9.82, 0.68, 7.99], [3.52, 7.85, 0.86]], "O": [[4.81, 10.86, 6.24], [1.07, 9.89, 2.17], [1.73, 1.61, 2.78], [3.5, 10.31, 10.77], [5.98, 5.05, 6.41], [9.99, 8.46, 7.41], [2.48, 1.15, 5.21], [9.61, 6.34, 9.78], [4.43, 7.83, 9.14], [6.78, 4.09, 8.77], [3.59, 2.68, 8.52], [2.39, 0.52, 8.01], [2.08, 8.82, 7.9], [2.53, 9.45, 4.53], [4.45, 2.73, 5.6], [4.26, 0.46, 2.6], [7.79, 8.6, 4.46], [5.36, 3.16, 3.25], [0.86, 10.44, 6.2], [6.51, 7.65, 6.79], [0.29, 6.52, 5.48], [0.79, 9.65, 10.03], [3.77, 5.32, 8.42], [7.7, 0.46, 2.12], [1.79, 4.27, 6.22], [8.06, 3.37, 2.45], [7.53, 9.86, 7.25], [3.01, 4.13, 3.55], [1.9, 4.43, 0.78], [7.77, 2.45, 6.48], [4.21, 8.4, 6.27], [10.21, 1.42, 1.79], [8.75, 6.35, 6.83], [6.87, 6.6, 9.24], [9.27, 0.24, 10.68], [6.86, 3.42, 0.29], [9.47, 4.15, 8.25], [9.39, 6.73, 3.42], [2.03, 6.82, 3.43], [9.35, 4.02, 5.46], [6.98, 5.38, 3.82], [7.04, 0.2, 4.89], [1.04, 4.16, 9.3], [0.47, 2.46, 7.28], [6.72, 0.73, 10.66], [4.13, 2.46, 10.81], [7.96, 9.29, 9.68], [8.38, 2.26, 9.65], [0.72, 6.83, 1.26], [3.72, 6.04, 5.6], [1.63, 6.63, 9.7], [6.17, 1.22, 8.12]], "Zr": [[3.02, 6.04, 1.68], [10.46, 2.57, 9.28], [3.62, 7.71, 4.37], [10.81, 8.18, 2.5], [0.62, 2.92, 1.67], [3.12, 4.25, 9.92], [0.2, 10.01, 8.0], [1.42, 5.1, 4.43], [6.03, 1.49, 6.09], [8.06, 5.02, 10.24], [8.71, 10.54, 3.71], [2.58, 8.4, 9.92], [5.01, 4.72, 4.62], [8.4, 2.03, 0.87], [3.59, 2.02, 3.57], [2.46, 2.47, 6.84], [5.93, 2.45, 9.7], [6.15, 9.33, 5.66], [2.87, 1.04, 9.93], [7.74, 9.94, 0.66], [0.95, 10.88, 4.11], [4.43, 9.62, 1.72], [8.01, 7.97, 8.14], [0.06, 10.83, 0.62], [9.8, 1.97, 6.17], [9.08, 4.64, 3.56], [2.9, 10.06, 6.49], [9.61, 7.7, 5.3], [4.79, 6.61, 7.37], [5.48, 7.05, 10.82], [6.11, 4.51, 1.83], [6.7, 7.38, 2.91], [7.97, 0.26, 8.82], [7.88, 4.5, 7.0], [0.2, 5.54, 10.84]]}}, "density": {"method": "The volume that VASP's r²SCAN+rVV10 gave after the learned potential's quench.", "known_error": "It was 4% from the measured density (root mean square) in 45 oxide glasses and dense films.", "g_per_cm3": 5.47}, "thermal_conductivity": {"method": "Calculated by the harmonic theory of Allen and Feldman, in r²SCAN+rVV10 without spin, by our plane-wave PAW DFT code. That relaxed the cell's atoms again at its volume, to 0.003 eV/Å, and found its force constants by perturbation theory, at 500 eV and Γ. They were interpolated to 4×4×4 wavevectors, with the long-ranged forces of the Born charges. A mode's diffusivity sums its couplings to the others by the heat flux, and we gave that sum's delta function a Gaussian's standard deviation of 1.1 meV, which is four spacings of the lower half of the modes. The modes have Bose–Einstein statistics, and the structure is frozen at every temperature. Anharmonicity, the long free paths of sound waves, any electrons' heat and a film's interfaces are left out.", "known_error": "It usually reads low, and it failed its check on films. For about 55 bulk oxide glasses at room temperature, it gave a median 0.8 of the measured value, and 0.65 to 1.1 for eight in ten. About a quarter of those were measured as diffusivities, which we multiplied by our own heat capacities. For 19 oxide and nitride films the median was 0.8 too, but that range was 0.5 to 1.6, and it predicted the changes between one laboratory's films no better than assuming none. In–Zn and In–Ga–Zn oxides read 0.45 to 0.75, and no oxide of Hf or Zr could be checked. Other temperatures are nearly unchecked, and the cold values can be much lower still, as Si₃N₄'s was at 100 K.", "at_300_k_w_per_m_k": 0.992, "along_x_y_and_z_at_300_k_w_per_m_k": [0.936, 1.06, 0.984], "by_temperature_w_per_m_k": {"100 K": 0.483, "150 K": 0.685, "200 K": 0.826, "250 K": 0.924, "300 K": 0.992, "400 K": 1.08, "500 K": 1.12, "600 K": 1.15}}, "dielectric_response": {"method": "Perturbation theory in r²SCAN+rVV10 by our DFT code, on a shifted 2×2×2 mesh, with the ions' part from the harmonic modes at Γ. One soft mode can dominate that part in a cell.", "known_error": "These weren't themselves checked against measurements. In 356 oxide cells both constants were a median 2% above those of a method in VASP, whose static constant erred by about 25% against measured oxides. That one was 1.6 to 1.8 times too high for five of nine films with much La or Zr, and only 0.4 to 0.6 of the four highest measured constants, those of Nb₂O₅, SrTa₂O₆, LaLuO₃ and a bismuth borate.", "electronic_dielectric_constant": 5.35, "static_dielectric_constant": 27.3, "mean_born_charges_e": {"La": 4.33, "N": -3.23, "O": -2.7, "Zr": 5.09}}, "notes_on_the_results": {"remarks": ["3 of the 6 melts showed Bragg peaks at first, and ended amorphous only when cooled again, faster."]}, "run_times": ["r²SCAN+rVV10 relaxation, perturbation theory with a field and Allen–Feldman sums in our DFT code (101 atoms): 613 s on 16 vCPUs (AMD EPYC)."]}